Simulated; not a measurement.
{"formula": "GaCr5Se8", "space_group": "C2/m", "property": "effective masses", "method": {"name": "r²SCAN without spin–orbit coupling or phonons, as the bare bands' conductivity masses, averaged over each edge's carriers at 300 K", "program": "The DFT code and BoltzTraP2 26.3.1", "known_error": "We have no test on magnets, whose masses depend strongly on the functional."}, "notes": ["A carrier's mass is the harmonic mean over directions.", "The distance to the next band is the least at one k-point, among the states within 0.1 eV of the edge.", "A density-of-states mass is that of one band with both spins which would hold as many carriers.", "The moments are held in their order, which a real crystal may have lost at 300 K. Another order, even of nearly the same energy, can halve or double a heavy mass.", "Coordinates of k are in the reciprocal axes of the conventional cell.", "The remaining notes are on the crystal's structure and ground state.", "r²SCAN can choose the wrong magnetic order, or give one to a crystal that really has none."], "caution": "Some of these results are doubtful; see the notes after them.", "values": {"electron_mass_mₑ": 1.2, "electron_masses_by_direction_mₑ": {"along b": 0.87, "at 15° from the normal to the ab plane": 1.1, "at 15° from a": 2.1}, "electron_density_of_states_mass_mₑ": 2.0, "effective_density_of_conduction_states_at_300_K_per_cm3": 6.8e+19, "conduction_bottom_at": "near k = (0.93, 0.45, −0.46)", "distance_to_the_next_conduction_band_of_its_spin_eV": 0.01, "distance_to_the_conduction_bottom_of_the_other_spin_eV": 0.52, "hole_mass_mₑ": 1.1, "hole_masses_by_direction_mₑ": {"at 17° from [10−1]": 0.51, "along b": 2.0, "at 23° from [101]": 4.8}, "hole_density_of_states_mass_mₑ": 1.6, "effective_density_of_valence_states_at_300_K_per_cm3": 5.3e+19, "valence_top_at": "near k = (0.62, 0, 0.27)", "distance_to_the_next_valence_band_of_its_spin_eV": 0.15, "distance_to_the_valence_top_of_the_other_spin_eV": 0.34}, "structure": {"cell": {"a": 19.004, "b": 3.655, "c": 8.99, "beta": 105.99}, "sites": [["Ga", "2a", 0, 0, 0], ["Cr", "2d", 0, 0.5, 0.5], ["Cr", "4i", 0.1564, 0, 0.4683], ["Cr", "4i", 0.2043, 0, 0.8341], ["Se", "4i", 0.0769, 0, 0.6493], ["Se", "4i", 0.2628, 0, 0.3461], ["Se", "4i", 0.3305, 0, 0.0107], ["Se", "4i", 0.42, 0, 0.6868]], "relaxed_in": "r²SCAN", "starting_structure": "a guess, made by putting other elements into another crystal's structure, and relaxing or resizing it with learned potentials"}, "ground_state": {"method": "r²SCAN", "program": "dft", "energy_above_hull_meV_per_atom": 69, "magnetic_order": "ferromagnetic"}, "notes_on_the_results": {"notes": ["HSE06 puts the conduction bottom near k = (0, 0.15, 0), so the electrons' masses may differ from these.", "The gap of these bands, 0.37 eV, is well under HSE06's, 0.83, but HSE06 can overstate the gaps of such compounds, so either may be the nearer.", "The real crystal may be a metal, without these band edges.", "The remaining notes are on the crystal's structure and ground state.", "Another structure of this formula, one from Alexandria in space group F-43m, lies 63 meV per atom below the crystal.", "The gap depends on the magnetic order: on the k-points of the final runs in r²SCAN, an order with opposed spins at +5.5 meV per Cr has a gap about 0.3 eV wider than the given order's.", "Without a U, the gap in r²SCAN of a compound with moments on an open d shell can be several times too narrow."]}, "run_times": {"this_property": ["r²SCAN single point with band energies, 7 runs (14 atoms, 150 k-points, spin-polarised): from 13 s (bands at 2 k-points) to 61 s (bands at 320 k-points) on 16 vCPUs (AMD EPYC), summing to 4.8 min.", "BoltzTraP2, band interpolation and Boltzmann transport (14 atoms, 9 bands, 707 irreducible k-points): 35 s on 4 vCPUs (AMD EPYC).", "Together these used 79 vCPU-minutes."]}}